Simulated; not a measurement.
{"formula": "Ag2Ta4O11", "space_group": "R-3c", "property": "point defect", "of": {"defect": "Sr on Ag's site"}, "method": {"name": "HSE06 supercell at one k-point, with the atoms held where r²SCAN left them after a search in PBEsol, and corrected for its size", "program": "VASP 6.6.1, with our DFT code for the band gap and the permittivities, and pydefect 0.10.1 for the correction"}, "notes": ["Charges from +1 to −1 were calculated, in a supercell of 102 atoms whose images lie 10.8 Å apart. There, at one mean-value k-point, away from Γ, VASP relaxed ten defect structures with PBEsol, and then, with r²SCAN, the best at each charge that the defect held. A relaxation stops, often at its first step in the second functional, once it is predicted to gain under 4 meV more in the first or 8 meV in the second, and that gain is counted. One that runs out of steps may have up to 50 meV left. The size correction (after Kumagai and Oba) uses a static permittivity of 59 to 107 by axis.", "Only the nearest neighbours are listed, so longer bonds may be left out.", "A shallow level's depth isn't the hybrid's own, since the model takes its mass and permittivity from the study in r²SCAN. In such a compound of Ta, HSE06's gap may be too wide as well as too narrow, and the levels' depths err with it.", "The remaining notes are on the crystal's structure and ground state.", "r²SCAN puts Cu's and Ag's filled d levels too high, so such a compound's gap is typically 0.8 to 1.5 eV too narrow, and can close."], "caution": "Some of these results are doubtful; see the notes after them.", "values": {"host_band_gap_eV": 4.13, "stable_charges": [1, 0], "further_charges_may_be_stable": true, "transition_levels": [{"charges": "+1/0", "above_valence_band_eV": 4.13, "below_conduction_band_eV": 0.0, "kind": "shallow donor"}]}, "structure": {"cell": {"a": 6.213, "c": 36.957}, "sites": [["Ag", "12c", 0, 0, 0.1707], ["Ta", "6b", 0, 0, 0], ["Ta", "18e", 0.3635, 0, 0.25], ["O", "12c", 0, 0, 0.0932], ["O", "18e", 0.752, 0, 0.25], ["O", "36f", 0.0347, 0.2768, 0.531]], "relaxed_in": "r²SCAN", "starting_structure": "a calculated one from the Materials Project"}, "ground_state": {"method": "r²SCAN", "program": "our DFT code", "energy_above_hull_meV_per_atom": 0, "magnetic_order": "none"}, "notes_on_the_results": {"notes": ["VASP then ran HSE06 on two of the defect's structures and on the perfect cell, with the atoms held. Those are the states that were stable in r²SCAN or might become so, and the hybrid hasn't tested any other charge. The valence-band top is the perfect cell's highest level, moved by r²SCAN's step from its k-point to the true top, and the gap of 4.1 eV is HSE06's by our DFT code. These values leave out spin–orbit coupling, which narrows the ground state's gap by 0.04 eV.", "As the Fermi level rises through the gap, the defect's charge goes from +1 to 0. (+1/0) is shallow: no deeper state of its electron was found, and a hydrogen-like model with a calculated band mass of 0.51 free-electron masses binds it by under 0.01 eV. No negative state was found to be stable in the gap.", "Counting from the valence-band top, the study from r²SCAN's energies, in the same gap, has (+1/0) shallow, under 0.01 eV from the conduction-band bottom by a hydrogen-like model.", "At a charge of +1, it has 7 O at 2.57 to 2.83 Å, where Ag had 7 O at 2.55 to 2.86 Å.", "In HSE06 some of the charge is in a band at a charge of 0, so that state is left out.", "At a charge of −1 the extra electrons spread widely from each of the search's usual starting structures that settled in PBEsol, whose conduction band lies too low. So four distorted starting structures were relaxed again at a k-point where that band lies 0.17 eV higher. None gave a settled structure with those electrons localised in the gap. A DX centre isn't ruled out.", "These further numbers aren't settled. A state at a charge of 0 isn't counted, since some of the charge is in a band. If it is counted, then by HSE06's own states, at +1 and 0, (+1/0) lies 0.02 eV inside the conduction band. The energy of so spread an electron depends on the cell. At its one k-point, the perfect crystal's lowest empty level lies 0.15 eV above the conduction-band bottom, and the electron gains up to 0.11 eV by exchange with itself."], "on_the_method": {"known_error": "Twenty donors' levels were 0.13 eV from measured ones on average, but the eight deeper than 0.1 eV were 0.3 off and the worst 1.2."}}, "run_times": {"this_property": ["Our DFT code, r²SCAN single point (34 atoms, 32 k-points): 22 s on 4 vCPUs (Intel Xeon Platinum 8259CL).", "Our DFT code, HSE06 single point with band energies (34 atoms, 32 k-points, bands at 2 k-points): 96 s on 16 vCPUs (AMD EPYC).", "Our DFT code, r²SCAN single point with band energies (34 atoms, 50 k-points, bands at 4 k-points): 31 s on 4 vCPUs (Intel Xeon Platinum 8124M).", "Our DFT code, r²SCAN DFPT Γ-point phonons, permittivity and Born charges with their ground state (34 atoms, 49 k-points, further k-points of its own for the field's response): 2.8 min on 16 vCPUs (AMD EPYC).", "pydefect, finite-size charge corrections, 13 runs: 2 s each on 4 vCPUs (AMD EPYC), summing to 26 s.", "Its runs, timed or not, include those on the perfect crystal, and the semilocal search for the defect's structures."]}}